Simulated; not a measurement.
{"formula": "Y2Ag2Te3Se", "space_group": "Cm", "property": "Raman spectrum", "method": {"name": "harmonic modes at Γ, from force constants by displacements in r²SCAN+rVV10, and Born charges and Raman tensors by perturbation theory in r²SCAN, with Placzek's formula for a powder's areas at 532 nm and 300 K, off resonance", "program": "The DFT code, with our own scripts for the modes, their symmetries and their areas", "known_error": "In our tests on 40 insulators, half of 110 measured Raman lines were met within 1.4%, and nine in ten within 7%; the line of largest area was the one that is measured strongest in 8 of 10 crystals (whose spectra we took from memory), and no efficiency was set against a measured one."}, "notes": ["Strongest means of largest area. Widths aren't calculated, and a narrow line may stand taller.", "Only a few kinds of bond are examined in naming a mode's motion, so it may also stretch others.", "Stability away from Γ wasn't calculated.", "The values leave out spin–orbit coupling.", "The remaining notes are on the crystal's structure and ground state.", "r²SCAN+rVV10 puts Cu's and Ag's filled d levels too high, so such a compound's gap is typically 0.6 to 1.1 eV too narrow, and can close."], "caution": "Some of these results are doubtful; see the notes after them.", "structure": {"cell": {"a": 9.727, "b": 10.187, "c": 4.517, "beta": 90.65}, "sites": [["Ag", "4b", 0, 0.2469, 0], ["Y", "2a", 0.2513, 0, 0.184], ["Y", "2a", 0.7235, 0, 0.7722], ["Te", "2a", 0.9422, 0, 0.2703], ["Te", "4b", 0.2483, 0.2047, 0.6934], ["Se", "2a", 0.5408, 0, 0.2542]], "relaxed_in": "r²SCAN+rVV10", "starting_structure": "a calculated one from the Open Quantum Materials Database"}, "values": {"lines_allowed_by_symmetry": 21, "strongest_line_cm-1": 150, "strongest_line_percent_of_area": 34, "strongest_line_efficiency_1e-9_per_cm_per_sr": 1800, "total_efficiency_1e-9_per_cm_per_sr": 5200, "lines": [{"frequency_cm-1": 36, "symmetry": "A″", "area_percent_of_strongest": null, "kinetic_energy_and_motion": "Ag 79%, Te 16%"}, {"frequency_cm-1": 43, "symmetry": "A″", "area_percent_of_strongest": null, "kinetic_energy_and_motion": "Ag 44%, Te 40%, Y 16%"}, {"frequency_cm-1": 46, "symmetry": "A′", "area_percent_of_strongest": null, "kinetic_energy_and_motion": "Ag 36%, Y 30%, Te 29%"}, {"frequency_cm-1": 57, "symmetry": "A′", "area_percent_of_strongest": 17, "kinetic_energy_and_motion": "Ag 65%, Te 22%"}, {"frequency_cm-1": 69, "symmetry": "A′", "area_percent_of_strongest": 9, "kinetic_energy_and_motion": "Y 39%, Te 30%, Ag 20%"}, {"frequency_cm-1": 73, "symmetry": "A″", "area_percent_of_strongest": 4, "kinetic_energy_and_motion": "Ag 68%, Te 31%"}, {"frequency_cm-1": 82, "symmetry": "A′", "area_percent_of_strongest": 25, "kinetic_energy_and_motion": "Ag 71%"}, {"frequency_cm-1": 82, "symmetry": "A″", "area_percent_of_strongest": 3, "kinetic_energy_and_motion": "Se 49%, Te 28%, Ag 20%"}, {"frequency_cm-1": 115, "symmetry": "A″", "area_percent_of_strongest": 11, "kinetic_energy_and_motion": "Te 41%, Ag 28%, Se 25%; stretches Ag–Te"}, {"frequency_cm-1": 116, "symmetry": "A′", "area_percent_of_strongest": 32, "kinetic_energy_and_motion": "Te 54%, Se 21%, Y 16%"}, {"frequency_cm-1": 119, "symmetry": "A″", "area_percent_of_strongest": 17, "kinetic_energy_and_motion": "Te 63%, Ag 20%; stretches Ag–Te"}, {"frequency_cm-1": 121, "symmetry": "A″", "area_percent_of_strongest": 7, "kinetic_energy_and_motion": "Te 83%; stretches Ag–Te"}, {"frequency_cm-1": 123, "symmetry": "A′", "area_percent_of_strongest": 9, "kinetic_energy_and_motion": "Te 50%, Ag 41%; stretches Ag–Te"}, {"frequency_cm-1": 134, "symmetry": "A′", "area_percent_of_strongest": 10, "kinetic_energy_and_motion": "Te 91%"}, {"frequency_cm-1": 141, "symmetry": "A′", "area_percent_of_strongest": 32, "kinetic_energy_and_motion": "Y 59%, Te 33%"}, {"frequency_cm-1": 150, "symmetry": "A′", "area_percent_of_strongest": 100, "kinetic_energy_and_motion": "Y 61%, Te 23%; stretches Y–Se"}, {"frequency_cm-1": 159, "symmetry": "A′", "area_percent_of_strongest": 5, "kinetic_energy_and_motion": "Te 64%, Y 32%"}, {"frequency_cm-1": 160, "symmetry": "A″", "area_percent_of_strongest": 3, "kinetic_energy_and_motion": "Y 85%"}, {"frequency_cm-1": 163, "symmetry": "A″", "area_percent_of_strongest": 6, "kinetic_energy_and_motion": "Y 55%, Te 43%"}, {"frequency_cm-1": 169, "symmetry": "A′", "area_percent_of_strongest": 4, "kinetic_energy_and_motion": "Y 63%, Se 31%; stretches Y–Se"}, {"frequency_cm-1": 181, "symmetry": "A′", "area_percent_of_strongest": 3, "kinetic_energy_and_motion": "Se 73%, Y 22%; stretches Y–Se"}], "optical_modes_by_where_symmetry_allows_them": {"Raman and infrared": "12A′ + 9A″"}, "mean_electronic_permittivity": 9.41}, "ground_state": {"method": "r²SCAN+rVV10", "program": "dft", "energy_above_hull_meV_per_atom": 26, "magnetic_order": "none"}, "notes_on_the_results": {"notes": ["Its lines under 50 cm⁻¹ aren't counted among the strongest, in the shares or in the efficiencies. They lie close to the laser's own line, and their areas go nearly as the inverse square of an unsure frequency. As calculated, and in percent of the strongest line above 50 cm⁻¹, those areas are 28 at 36, 74 at 43 and 58 at 46 cm⁻¹.", "In the vibration at 150 cm⁻¹, with the largest move of an atom taken as 0.1 Å, the first-order changes of length include −0.03 to +0.16 Å for Y–Se (2.83 to 2.92 Å long, and changing most at 2.92), −0.03 to 0.00 Å for Ag–Te (2.83 to 2.85 Å long, and changing most at 2.84), −0.02 Å for Ag–Se (2.85 Å long) and −0.13 to +0.07 Å for Y–Te (3.04 to 3.13 Å long, and changing most at 3.08).", "For the three strongest lines above 50 cm⁻¹, the sites with at least 15% of the kinetic energy are: Y2 (40%) and Y1 (20%) in the A′ line at 150 cm⁻¹; Te1 (53%) and Se (21%) in the A′ line at 116 cm⁻¹; Y1 (46%) and Te2 (27%) in the A′ line at 141 cm⁻¹. An element's sites are numbered in the structure's order.", "With a least direct gap of only 0.94 eV in r²SCAN+rVV10, the Raman strengths are rough, and in our test a gap of 1.2 eV gave ZnO the wrong strongest line. They grow fast as a gap narrows, so any error in the gap shows in them, and a laser of 2.33 eV that is near the real gap, or above it, gives other strengths, by resonance.", "Polar modes are given at their transverse frequencies, with only the Raman area that is scattered within about 15 cm⁻¹ of those. Their longitudinal and oblique waves scatter at other frequencies, up to 214 cm⁻¹, and are left out of the lines, the total and the shares."]}, "run_times": {"this_property": ["r²SCAN+rVV10 finite-difference Γ-point phonons with their ground state (8 atoms, 120 k-points): 3.1 min on 16 vCPUs (Intel Xeon).", "r²SCAN DFPT permittivity and Born charges with their ground state (8 atoms, 120 k-points, further k-points of its own for the field's response): 53 s on 16 vCPUs (AMD EPYC).", "r²SCAN DFPT Raman tensors and χ⁽²⁾ with their ground state (8 atoms, 80 k-points, 324-point k-mesh for the density and further k-points of its own for the field's response): 6.4 min on 16 vCPUs (AMD EPYC).", "Together these used 2.8 vCPU-hours."]}}